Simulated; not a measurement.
{"formula": "NaLuS2", "space_group": "R-3m", "property": "formation and cohesive energy", "units": {"formation energy": "eV per atom", "cohesive energy": "eV per atom"}, "notes": ["The measured volume is a single paper's, mostly at room temperature, and other papers' can differ from it by 1 or 2%.", "These energies are for 0 K, without zero-point motion, and without spin–orbit coupling unless their method names it.", "The starting structure is a measured one from the Crystallography Open Database, with 4 atoms in the primitive cell.", "A method without structure_from relaxed the crystal itself. Its time sums all of its runs on this crystal, with any search of magnetic orders. A method with structure_from starts from that ground state, whose runs its time leaves out, and so does one with relaxed_again_from, which then relaxes the crystal by its own method. Runs on elements and free atoms, which many crystals share, are mostly left out too. Machines differ, so like runs' times can differ severalfold. K-points are counted before symmetry."], "calculated": {"the local density approximation": [{"method": "LDA", "program": "our DFT code", "notes": ["Its PAW files were made for PBE, and in tests two programs' LDA formation energies typically differed by 0.01 eV per atom, and by 0.02 in oxides."], "values": {"formation energy": -1.897}, "vCPU_hours": 0.016, "longest_run": "Our DFT code, LDA relaxation (4 atoms, 108 k-points, 5 steps): 3 s on 4 vCPUs (AMD EPYC)"}], "GGAs": [{"method": "BLYP", "program": "our DFT code", "values": {"formation energy": -1.922}, "vCPU_hours": 0.018, "longest_run": "Our DFT code, BLYP relaxation (4 atoms, 108 k-points, 6 steps): 4 s on 4 vCPUs (AMD EPYC)"}, {"method": "PBE", "program": "VASP 6.6.1", "values": {"formation energy": -1.823}}, {"method": "PBE", "program": "our DFT code", "values": {"formation energy": -1.83}, "vCPU_hours": 0.014, "longest_run": "Our DFT code, PBE relaxation (4 atoms, 108 k-points, 5 steps): 3 s on 4 vCPUs (AMD EPYC)"}, {"method": "PBEsol", "program": "our DFT code", "values": {"formation energy": -1.853}, "vCPU_hours": 0.017, "longest_run": "Our DFT code, PBEsol single point (4 atoms, 108 k-points, spin-polarised): 3 s on 4 vCPUs (AMD EPYC)"}, {"method": "PBEsol", "program": "VASP 6.6.1", "values": {"formation energy": -1.845}}, {"method": "revPBE", "program": "our DFT code", "values": {"formation energy": -1.776}, "vCPU_hours": 0.017, "longest_run": "Our DFT code, revPBE single point (4 atoms, 108 k-points, spin-polarised): 3 s on 4 vCPUs (AMD EPYC)"}, {"method": "RPBE", "program": "our DFT code", "values": {"formation energy": -1.769}, "vCPU_hours": 0.018, "longest_run": "Our DFT code, RPBE single point (4 atoms, 500 k-points): 4 s on 4 vCPUs (AMD EPYC)"}], "GGAs with dispersion forces": [{"method": "BEEF-vdW", "program": "VASP 6.6.1", "values": {"formation energy": -1.877}}, {"method": "optB86b-vdW", "program": "VASP 6.6.1", "values": {"formation energy": -1.928}}, {"method": "optB88-vdW", "program": "VASP 6.6.1", "values": {"formation energy": -1.985}}, {"method": "PBE+D3", "program": "our DFT code", "values": {"formation energy": -1.917}, "vCPU_hours": 0.017, "longest_run": "Our DFT code, PBE+D3 single point (4 atoms, 108 k-points, spin-polarised): 3 s on 4 vCPUs (AMD EPYC)"}, {"method": "rev-vdW-DF2", "program": "VASP 6.6.1", "values": {"formation energy": -1.915}}, {"method": "revPBE+D3", "program": "our DFT code", "values": {"formation energy": -1.961}, "vCPU_hours": 0.019, "longest_run": "Our DFT code, revPBE+D3 relaxation (4 atoms, 108 k-points, 6 steps): 4 s on 4 vCPUs (AMD EPYC)"}, {"method": "rVV10", "program": "VASP 6.6.1", "values": {"formation energy": -1.906}}, {"method": "vdW-DF-cx", "program": "VASP 6.6.1", "values": {"formation energy": -1.908}}, {"method": "vdW-DF2", "program": "VASP 6.6.1", "values": {"formation energy": -2.009}}, {"method": "vdW-DF3-opt2", "program": "VASP 6.6.1", "values": {"formation energy": -1.916}}], "meta-GGAs": [{"method": "LAK", "program": "VASP 6.6.1", "values": {"formation energy": -2.099}, "notes_on_the_results": {"notes": ["Its formation energy is from bcc Na (space group Im-3m), hcp Lu (space group P6_3/mmc, ferromagnetic in LAK, unlike the real metal) and orthorhombic S₈ (space group Fddd)."]}}, {"method": "MS2", "program": "VASP 6.6.1", "values": {"formation energy": -1.962}}, {"method": "OFR2", "program": "VASP 6.6.1", "notes": ["In our tests this functional took one or more elements, which it isn't run on, to energies that seem too low by over 0.1 eV per atom. A compound could do the same."], "values": {"formation energy": -1.949}}, {"method": "r²SCAN", "program": "our DFT code", "values": {"formation energy": -2.106, "cohesive energy": 4.93}, "vCPU_hours": 0.028, "longest_run": "Our DFT code, r²SCAN single point (4 atoms, 500 k-points): 6 s on 4 vCPUs (Intel Xeon)", "notes_on_the_results": {"notes": ["Its formation energy is from bcc Na (space group Im-3m), hcp Lu (space group P6_3/mmc, ferromagnetic in r²SCAN, unlike the real metal; the moments lower it by about 25 meV per atom) and orthorhombic S₈ (space group Fddd)."]}}, {"method": "r²SCAN", "program": "VASP 6.6.1", "values": {"formation energy": -2.111, "cohesive energy": 4.92}, "notes_on_the_results": {"notes": ["Its formation energy is from bcc Na (space group Im-3m), hcp Lu (space group P6_3/mmc, ferromagnetic in r²SCAN, unlike the real metal; the moments lower it by about 25 meV per atom) and orthorhombic S₈ (space group Fddd)."]}}, {"method": "r²SCAN+D3", "program": "our DFT code", "values": {"formation energy": -2.142}, "vCPU_hours": 0.021, "longest_run": "Our DFT code, r²SCAN+D3 single point (4 atoms, 108 k-points, spin-polarised): 4 s on 4 vCPUs (AMD EPYC)", "notes_on_the_results": {"notes": ["Its formation energy is from bcc Na (space group Im-3m), hcp Lu (space group P6_3/mmc, ferromagnetic in r²SCAN+D3, unlike the real metal; the moments lower it by about 25 meV per atom) and orthorhombic S₈ (space group Fddd)."]}}, {"method": "r²SCAN+D4", "program": "our DFT code", "values": {"formation energy": -2.12}, "vCPU_hours": 0.018, "longest_run": "Our DFT code, r²SCAN+D4 relaxation (4 atoms, 108 k-points, 5 steps): 4 s on 4 vCPUs (AMD EPYC)", "notes_on_the_results": {"notes": ["Its formation energy is from bcc Na (space group Im-3m), hcp Lu (space group P6_3/mmc, ferromagnetic in r²SCAN+D4, unlike the real metal; the moments lower it by about 25 meV per atom) and orthorhombic S₈ (space group Fddd)."]}}, {"method": "r²SCAN+rVV10", "program": "our DFT code", "values": {"formation energy": -2.119, "cohesive energy": 5.09}, "vCPU_hours": 0.021, "longest_run": "Our DFT code, r²SCAN+rVV10 single point (4 atoms, 108 k-points, spin-polarised): 4 s on 4 vCPUs (AMD EPYC)", "notes_on_the_results": {"notes": ["Its formation energy is from bcc Na (space group Im-3m), hcp Lu (space group P6_3/mmc, ferromagnetic in r²SCAN+rVV10, unlike the real metal; the moments lower it by about 25 meV per atom) and orthorhombic S₈ (space group Fddd)."]}}, {"method": "SCAN", "program": "VASP 6.6.1", "values": {"formation energy": -2.096}, "notes_on_the_results": {"notes": ["Its formation energy is from bcc Na (space group Im-3m), hcp Lu (space group P6_3/mmc, ferromagnetic in SCAN, unlike the real metal) and orthorhombic S₈ (space group Fddd)."]}}], "hybrid functionals": [{"method": "B3LYP", "program": "our DFT code", "values": {"formation energy": -2.104}, "vCPU_hours": 0.11, "longest_run": "Our DFT code, B3LYP relaxation (4 atoms, 64 k-points, 5 steps): 10 s on 16 vCPUs (AMD EPYC)", "notes_on_the_results": {"notes": ["Its formation energy is from bcc Na (space group Im-3m), hcp Lu (space group P6_3/mmc, ferromagnetic in the lowest state that our search found in B3LYP, unlike the real metal) and orthorhombic S₈ (space group Fddd)."]}}, {"method": "HSE06", "program": "our DFT code", "values": {"formation energy": -2.012}, "vCPU_hours": 0.15, "longest_run": "Our DFT code, HSE06 single point (4 atoms, 108 k-points): 17 s on 16 vCPUs (Intel Xeon)", "notes_on_the_results": {"notes": ["Its formation energy is from bcc Na (space group Im-3m), hcp Lu (space group P6_3/mmc, ferromagnetic in the lowest state that our search found in HSE06, unlike the real metal; the moments lower it by about 45 meV per atom) and orthorhombic S₈ (space group Fddd)."]}}, {"method": "HSE06", "program": "VASP 6.6.1", "values": {"formation energy": -1.998}, "notes_on_the_results": {"notes": ["Its formation energy is from bcc Na (space group Im-3m), hcp Lu (space group P6_3/mmc, ferromagnetic in the lowest state that our search found in HSE06, unlike the real metal; the moments lower it by about 45 meV per atom) and orthorhombic S₈ (space group Fddd)."]}}, {"method": "HSE06+D3", "program": "our DFT code", "values": {"formation energy": -2.118}, "vCPU_hours": 0.096, "longest_run": "Our DFT code, HSE06+D3 relaxation (4 atoms, 64 k-points, 5 steps): 11 s on 16 vCPUs (AMD EPYC)", "notes_on_the_results": {"notes": ["Its formation energy is from bcc Na (space group Im-3m), hcp Lu (space group P6_3/mmc, ferromagnetic in the lowest state that our search found in HSE06+D3, unlike the real metal; the moments lower it by about 45 meV per atom) and orthorhombic S₈ (space group Fddd)."]}}, {"method": "HSEsol", "program": "our DFT code", "values": {"formation energy": -2.04}, "vCPU_hours": 0.18, "longest_run": "Our DFT code, HSEsol relaxation (4 atoms, 64 k-points, 5 steps): 28 s on 16 vCPUs (AMD EPYC)", "notes_on_the_results": {"notes": ["Its formation energy is from bcc Na (space group Im-3m), hcp Lu (space group P6_3/mmc, ferromagnetic in the lowest state that our search found in HSEsol, unlike the real metal) and orthorhombic S₈ (space group Fddd)."]}}, {"method": "PBE0", "program": "our DFT code", "values": {"formation energy": -2.026}, "vCPU_hours": 0.1, "longest_run": "Our DFT code, PBE0 relaxation (4 atoms, 64 k-points, 4 steps): 11 s on 16 vCPUs (AMD EPYC)", "notes_on_the_results": {"notes": ["Its formation energy is from bcc Na (space group Im-3m), hcp Lu (space group P6_3/mmc, ferromagnetic in the lowest state that our search found in PBE0, unlike the real metal) and orthorhombic S₈ (space group Fddd)."]}}, {"method": "r²SCAN0", "program": "our DFT code", "values": {"formation energy": -2.193}, "vCPU_hours": 0.092, "longest_run": "Our DFT code, r²SCAN0 relaxation (4 atoms, 64 k-points, 3 steps): 8 s on 16 vCPUs (AMD EPYC)", "notes_on_the_results": {"notes": ["Its formation energy is from bcc Na (space group Im-3m), hcp Lu (space group P6_3/mmc, ferromagnetic in the lowest state that our search found in r²SCAN0, unlike the real metal) and orthorhombic S₈ (space group Fddd)."]}}, {"method": "r²SCANh", "program": "our DFT code", "values": {"formation energy": -2.143}, "vCPU_hours": 0.1, "longest_run": "Our DFT code, r²SCANh relaxation (4 atoms, 64 k-points, 2 steps): 8 s on 16 vCPUs (AMD EPYC)", "notes_on_the_results": {"notes": ["Its formation energy is from bcc Na (space group Im-3m), hcp Lu (space group P6_3/mmc, ferromagnetic in the lowest state that our search found in r²SCANh, unlike the real metal) and orthorhombic S₈ (space group Fddd)."]}}]}, "without_a_value": [{"methods": ["AM05 in VASP"], "why": "It ran, and gave no value of this that we count. Its report says: Elemental S couldn't be calculated in AM05, so there is no formation energy."}, {"methods": ["r²SCAN in ABINIT"]}, {"methods": ["revTPSS in VASP"], "why": "Our set-up doesn't run it."}, {"methods": ["r²SCAN-L in VASP"], "why": "Our set-up doesn't run it."}]}